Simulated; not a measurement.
{"formula": "Cu2SiO3", "space_group": "Imm2", "property": "infrared spectrum", "method": {"name": "r²SCAN, from the harmonic vibrations at Γ and the Born charges", "program": "dft", "known_error": "In our tests of r²SCAN on 200 measured infrared and Raman lines of 41 crystals, half of the frequencies were within 1.6% and nine in ten within 7%, soft ones worst, but no intensity was compared with a measurement."}, "notes": ["By symmetry, the optical modes are 2A2, seen in Raman spectra alone; and 5A1 + 3B1 + 5B2, seen in both Raman and infrared spectra.", "Only a few kinds of bond are examined in naming a mode's motion, so it may also stretch others.", "The lines are at their harmonic, transverse frequencies, and a negative one is imaginary. Stability away from Γ wasn't calculated. Intensities are areas, averaged over directions and for a mole of the formula as it's written. A relative one has the largest as 100, and is null where symmetry forbids the line. Brackets give the direction of the field that is absorbed. Only the main shares of the kinetic energy are given.", "The remaining notes are on the crystal's structure and ground state.", "r²SCAN binds monovalent Cu in oxides too weakly against divalent Cu and the metal, by about 0.1 eV for each Cu atom in our test against measurement. So it makes Cu₂O unstable against CuO and Cu, though the real one is stable.", "r²SCAN puts Cu's and Ag's filled d levels too high, so such a compound's gap is typically 0.8 to 1.5 eV too narrow, and can close."], "caution": "Some of these results are doubtful; see the notes after them.", "structure": {"cell": {"a": 2.834, "b": 10.689, "c": 4.382}, "sites": [["Cu", "4d", 0, 0.278, 0], ["Si", "2a", 0, 0, 0.0418], ["O", "2b", 0, 0.5, 0.341], ["O", "4d", 0, 0.1264, 0.2458]], "relaxed_in": "r²SCAN", "starting_structure": "a guess, made by putting other elements into a known structure and scaling its cell"}, "values": {"infrared_active_lines": 13, "strongest_line_cm-1": null, "as_calculated_for_the_unstable_structure": {"strongest_line_cm-1": 928, "its_intensity_km_per_mol": 1123, "total_intensity_km_per_mol": 3304, "highest_polar_longitudinal_frequency_cm-1": 1040, "lines": [{"frequency_cm-1": -117, "symmetry": "B1 (∥ a)", "relative_intensity": 8, "raman_active": true, "kinetic_energy": "O 42%, Cu 37%, Si 21%"}, {"frequency_cm-1": 37, "symmetry": "A2", "relative_intensity": null, "raman_active": true, "kinetic_energy": "Cu 100%"}, {"frequency_cm-1": 111, "symmetry": "B2 (∥ b)", "relative_intensity": 0, "raman_active": true, "kinetic_energy": "Cu 85%"}, {"frequency_cm-1": 112, "symmetry": "A1 (∥ c)", "relative_intensity": 2, "raman_active": true, "kinetic_energy": "Cu 79%"}, {"frequency_cm-1": 226, "symmetry": "A1 (∥ c)", "relative_intensity": 3, "raman_active": true, "kinetic_energy": "Cu 54%, O 24%, Si 22%"}, {"frequency_cm-1": 228, "symmetry": "B2 (∥ b)", "relative_intensity": 4, "raman_active": true, "kinetic_energy": "O 75%, Cu 19%"}, {"frequency_cm-1": 303, "symmetry": "A2", "relative_intensity": null, "raman_active": true, "kinetic_energy": "O 100%"}, {"frequency_cm-1": 327, "symmetry": "B1 (∥ a)", "relative_intensity": 27, "raman_active": true, "kinetic_energy": "O 67%, Si 33%"}, {"frequency_cm-1": 378, "symmetry": "B2 (∥ b)", "relative_intensity": 15, "raman_active": true, "kinetic_energy": "O 70%, Cu 28%"}, {"frequency_cm-1": 481, "symmetry": "A1 (∥ c)", "relative_intensity": 8, "raman_active": true, "kinetic_energy": "O 91%"}, {"frequency_cm-1": 501, "symmetry": "B2 (∥ b)", "relative_intensity": 13, "raman_active": true, "kinetic_energy": "O 64%, Si 30%"}, {"frequency_cm-1": 689, "symmetry": "A1 (∥ c)", "relative_intensity": 15, "raman_active": true, "kinetic_energy": "O 74%, Si 26%"}, {"frequency_cm-1": 844, "symmetry": "B1 (∥ a)", "relative_intensity": 65, "raman_active": true, "kinetic_energy": "O 68%, Si 32%", "motion": "stretches Si–O"}, {"frequency_cm-1": 923, "symmetry": "A1 (∥ c)", "relative_intensity": 33, "raman_active": true, "kinetic_energy": "O 74%, Si 26%", "motion": "stretches Si–O"}, {"frequency_cm-1": 928, "symmetry": "B2 (∥ b)", "relative_intensity": 100, "raman_active": true, "kinetic_energy": "O 58%, Si 42%", "motion": "stretches Si–O"}]}}, "ground_state": {"method": "r²SCAN", "program": "dft", "energy_above_hull_meV_per_atom": 231, "magnetic_order": "none"}, "notes_on_the_results": {"notes": ["No line or strength counts as a value, since the structure is unstable.", "The Born charges, as means over directions and each element's atoms, are 1.05 for Cu, 3.38 for Si and −1.82 for O. A line's dipole needn't follow from the mean Born charges, since their principal values run from 0.68 to 1.47 for Cu, from 2.46 to 4.13 for Si and from −2.48 to −1.28 for O.", "An imaginary frequency means that in r²SCAN the crystal would distort along that vibration. Moving the atoms along the vibration at 117i cm⁻¹ would lower the space group to Cm.", "The remaining notes are on the crystal's structure and ground state.", "The crystal's relaxation moved far from the starting structure."]}, "run_times": {"this_property": ["r²SCAN DFPT Γ-point phonons, permittivity and Born charges with their ground state (6 atoms, 432 k-points, further k-points of its own for the field's response): 26 s on 16 vCPUs (AMD EPYC)."]}}